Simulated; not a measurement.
{"title": "The resistivity that Ru's own point defects add", "method": "Plane-wave PAW DFT, at 570 eV with a Fermi–Dirac smearing of 0.1 eV. In a small cell of 72 sites, r²SCAN relaxed each defect from one or more shaken starts with no symmetry, and the lowest end was searched for lower electronic and magnetic states in each functional but LAK, which is run without spin, and only where r²SCAN finds no moment. A moment that gains under 0.01 eV is dropped. That form, and up to two within 0.2 eV of it, were then relaxed with their symmetry held in a large cell of 216 sites at the crystal's own lattice, which chose between them. The resistivity is that of a lone defect in the infinite metal, to all orders in the large cell's self-consistent potential (on 4×4×4 k-points), and is averaged over its equivalent sites and orientations. One at.% is one defect for each 100 of the crystal's atoms. PBEsol, RPBE and LAK take the same structure, scaled to their own volume of the crystal. It's the cold, dilute limit, with no phonons, clusters or Kondo effect, and with no spin–orbit coupling unless that is named.", "our tests": "In our r²SCAN tests on about ten symmetric defects in six good metals, a denser mesh or a smearing of 0.04 eV changed the resistivity by at most 2%, and a cell of half the size by at most 4% (or 5% for one very weak scatterer). On 28 impurities' places, about twice as many fresh starts of the same kinds found nothing lower by more than about 0.01 eV, but other kinds of start often did. The functionals' spread is no bound on the error.", "lab check": "This method passed its lab check on elemental metals. The main method differed from the measured residual resistivities of 67 solutes and vacancies, in 12 elemental metals, by 30% on average, where our limit for passing is 35%. The 6 vacancies were off by a factor of 1.6 on average (5 too high), and the 12 solutes in cobalt by a factor of 1.6 on average (11 too low). The worst was a magnetic solute, too low by a factor of 4.9 in r²SCAN, but within a quarter in three other functionals. The main method differed from 6 less certain values, among them Ru's only two, by a factor of 2.3 on average. We found no measurement for Rh, Ir or a compound.", "host": {"formula": "Ru", "structure": "hcp", "space group": "P6_3/mmc (194)", "a, b and c in r²SCAN, Å": [2.705, 2.705, 4.264]}, "defects": [{"defect": "a vacancy on the Ru site", "the added resistivity in the dilute limit, in µΩ·cm per at.%, as a mean over directions": {"r²SCAN": 6.86, "PBEsol": 6.86, "RPBE": 6.94, "LAK": 7.07}, "the methods' range, as % of their mean": 3, "that resistivity along each axis, in r²SCAN": {"a": 7.28, "c": 6.01}, "that resistivity from the small cell, in r²SCAN": {"relaxed": 6.8, "with the host's atoms left on their sites": 6.63}, "the relaxed defect, in r²SCAN": {"nearest atoms' distances from the empty site, Å (and those of their sites in the perfect crystal)": ["6 Ru at 2.61 (2.64)", "6 Ru at 2.69 (2.70)"], "largest move of a host atom, Å": 0.04, "swelling of the crystal at a fixed number of sites, Å³, from the stress": -4.4}, "search": {"starts": 1}}], "series": ["The resistivity of vacancies in conductors for wiring"], "structures, in r²SCAN": {"crystal": {"primitive vectors, Å": [[2.7045, 0.0, 0.0], [-1.3523, 2.3422, 0.0], [0.0, 0.0, 4.2635]], "atoms, Å": ["Ru 0 1.5615 1.0659", "Ru 1.3523 0.7807 3.1976"], "supercell, in primitive vectors": [[3, -3, 0], [-3, -6, 0], [0, 0, -4]]}, "a vacancy on the Ru site": {"place in the crystal, Å": [0.0, 1.561, 1.066], "nearest atoms, from there": ["Ru 0 1.524 -2.123", "Ru 0 1.524 2.123", "Ru 1.32 -0.762 -2.123", "Ru 1.32 -0.762 2.123", "Ru -1.32 -0.762 -2.123", "Ru -1.32 -0.762 2.123", "Ru 2.689 -0.002 0", "Ru 1.343 2.33 0", "Ru -1.343 2.33 0", "Ru 1.346 -2.328 0", "Ru -1.346 -2.328 0", "Ru -2.689 -0.002 0", "Ru 2.698 1.558 -2.12", "Ru 2.698 1.558 2.12", "Ru 0 -3.116 -2.12", "Ru 0 -3.116 2.12", "Ru -2.698 1.558 -2.12", "Ru -2.698 1.558 2.12", "Ru 0 0 4.256", "Ru 0 0 -4.256"]}}, "run_times": ["r²SCAN relaxation of the perfect crystal (2 atoms): 9 s on 8 vCPUs (AMD EPYC).", "r²SCAN relaxations from several starts, without symmetry, in the DFT code (71 atoms): 601 s on 16 vCPUs (AMD EPYC).", "r²SCAN search for lower electronic states in the DFT code (71 atoms): 646 s on 16 vCPUs (AMD EPYC).", "PBEsol stresses of the perfect crystal, for its volume, in the DFT code (2 atoms): 14 s on 8 vCPUs (AMD EPYC).", "PBEsol search for lower electronic states in the DFT code (71 atoms): 131 s on 16 vCPUs (AMD EPYC).", "RPBE stresses of the perfect crystal, for its volume, in the DFT code (2 atoms): 15 s on 8 vCPUs (AMD EPYC).", "RPBE search for lower electronic states in the DFT code (71 atoms): 148 s on 16 vCPUs (AMD EPYC).", "r²SCAN relaxation (215 atoms): 331 s on 16 vCPUs (AMD EPYC).", "r²SCAN residual resistivity in the DFT code, 3 runs (71 to 215 atoms): 87 to 745 s each on 16 vCPUs (AMD EPYC).", "PBEsol residual resistivity in the DFT code (215 atoms): 409 s on 16 vCPUs (AMD EPYC).", "RPBE residual resistivity in the DFT code (215 atoms): 516 s on 16 vCPUs (AMD EPYC).", "LAK stresses of the perfect crystal, for its volume, in the DFT code (2 atoms): 19 s on 8 vCPUs (AMD EPYC).", "LAK residual resistivity in the DFT code, in which at least one calculation stopped for want of memory: 217 s on 16 vCPUs (AMD EPYC).", "LAK residual resistivity in the DFT code (215 atoms): 32 s on one H200.", "r²SCAN single point on the perfect supercell in the DFT code, 2 runs (72 to 216 atoms): 18 to 61 s each on 16 vCPUs (AMD EPYC).", "PBEsol single point on the perfect supercell in the DFT code (216 atoms): 57 s on 16 vCPUs (AMD EPYC).", "RPBE single point on the perfect supercell in the DFT code (216 atoms): 56 s on 16 vCPUs (AMD EPYC).", "r²SCAN stresses of the perfect crystal, for its volume, in the DFT code (2 atoms): 17 s on 8 vCPUs (AMD EPYC)."]}